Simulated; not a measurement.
{"formula": "RbKPaBr6", "space_group": "P-31c", "property": "electric field gradients and quadrupole couplings", "method": {"name": "r²SCAN+rVV10", "program": "dft", "known_error": "In our tests on 74 crystals, none a known magnet or with a U, 83 quadrupole couplings lay typically 10% from the measured ones, but small ones can be far off, and in four salts with nearly degenerate d orbitals Fe's Mössbauer splittings were mostly 1.6 to 3 times too large."}, "notes": ["The gradients are for atoms at rest. Vzz is the tensor's principal value of largest size. A coupling is the size of eQVzz/h, for the isotope's tabulated quadrupole moment Q (Stone, IAEA, INDC(NDS)-0833, 2021).", "Spin–orbit coupling is left out, which can move the gradients at and beside Pa. In our tests it moved some heavy elements' by next to nothing, and Bi's in Bi₂Se₃ by over half.", "The gradients are those of the magnetic state, whose order, uneven filling of the orbitals or slight distortion can give a site a gradient or an asymmetry that the structure's symmetry forbids. Where it makes a site's atoms differ, the largest is given. An NQR line leaves out the hyperfine field of that order, which would split it.", "The remaining notes are on the crystal's structure and ground state.", "Few compounds of Pa have been made, so a missing competing phase is likelier than usual.", "A partly filled 5f shell has several states in r²SCAN, and a calculation can end in one that is up to 0.1 eV per atom above the lowest, with another gap and another ranking of the magnetic orders.", "r²SCAN puts the filled 5f levels of protactinium too high and the empty ones too low, so the real gap may be much wider than r²SCAN's, as it was by 1.5 to 2 eV in our tests of three dioxides.", "With spin–orbit coupling a gap in r²SCAN+rVV10 is usually too narrow, so it needn't be nearer the real one than the gap without.", "r²SCAN+rVV10 can choose the wrong magnetic order, or give one to a crystal that really has none."], "caution": "The crystal's structure or ground state is in some doubt; see the notes after the results.", "structure": {"cell": {"a": 8.044, "c": 13.056}, "sites": [["Rb", "2b", 0, 0, 0], ["K", "2c", "1/3", "2/3", 0.25], ["Pa", "2d", "2/3", "1/3", 0.25], ["Br", "12i", 0.0424, 0.3867, 0.6266]], "relaxed_in": "r²SCAN+rVV10", "starting_structure": "a calculated one from the Alexandria database"}, "values": {"sites": {"Rb": {"Vzz_1e21_V_per_m2": 1.61, "asymmetry": 0.0, "isotope": "87Rb", "quadrupole_coupling_size_MHz": 5.19, "highest_NQR_line_MHz": 2.6}, "K": {"Vzz_1e21_V_per_m2": 0.66, "asymmetry": 0.0, "isotope": "39K", "quadrupole_coupling_size_MHz": 0.967, "highest_NQR_line_MHz": 0.484}, "Pa": {"Vzz_1e21_V_per_m2": null}, "Br": {"Vzz_1e21_V_per_m2": 7.9, "asymmetry": 0.39, "Vzz_axis": "towards a neighbouring Pa", "isotope": "79Br", "quadrupole_coupling_size_MHz": 59.0, "highest_NQR_line_MHz": 30.2}}}, "ground_state": {"method": "r²SCAN+rVV10", "program": "dft", "energy_above_hull_meV_per_atom": 43, "magnetic_order": "ferromagnetic", "kind_of_order_is_decided_in_this_method": false}, "notes_on_the_results": {"notes": ["In 10²¹ V/m², Vzz comes out as +1.49 (asymmetry 0.00) at Pa. That isn't given as a value, since the f shell may be partly filled, and this calculation can't be relied on for which of its orbitals are filled.", "By Löwdin's projections, Br's p orbital along the axis of Vzz holds 1.74 electrons, and the two across it 1.85 each on average. These counts move charge from anions to cations, so they compare only between sites with like neighbours, and to about 0.03 electron. In our tests an imbalance of under 0.2 electron followed the gradient poorly.", "The remaining notes are on the crystal's structure and ground state.", "The ground state's moments on protactinium are the spins alone, without the orbital moments that spin–orbit coupling brings. The real moments on protactinium, and their order, may be quite different, or they may vanish.", "The magnetic order is undecided, since the lowest states are too close to rank with confidence. The spins lie 8.0 Å or more apart and hardly couple, so they would be paramagnetic at all but the lowest temperatures."]}, "run_times": {"this_property": ["r²SCAN+rVV10 single point with electric field gradients (18 atoms, 75 k-points, spin-polarised): 69 s on 16 vCPUs (Intel Xeon).", "r²SCAN+rVV10 single point (18 atoms, 75 k-points, spin-polarised): 50 s on 16 vCPUs (Intel Xeon).", "Together these used 32 vCPU-minutes."]}}